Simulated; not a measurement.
{"formula": "TiCo", "space_group": "Pm-3m", "property": "relaxed structure and ground state", "method": {"name": "LAK", "program": "VASP 6.6.1", "in_general": "The crystal is relaxed with density functional theory in VASP, a plane-wave PAW code, using LAK, a meta-GGA functional, with spin. DFT starts from a learned potential's guess (PET-MAD or PET-OMat) where that lies near the starting structure, and from the starting structure too where the guess goes far. A few collinear magnetic orders are tried wherever a moment survives, and the relaxation keeps the starting symmetry unless such an order lowers it. All this is at 0 K, for perfectly ordered crystals, without zero-point energy, spin–orbit coupling, a Hubbard U or long-range dispersion forces. VASP gives the energies, forces and stresses, and our own optimiser moves the atoms and the cell, with the stress corrected for the finite cutoff."}, "structure": {"cell": {"a": 3.05}, "sites": [["Ti", "1a", 0, 0, 0], ["Co", "1b", 0.5, 0.5, 0.5]], "relaxed_in": "LAK", "starting_structure": "a calculated one from the Materials Project", "before_relaxation": {"space_group": "Pm-3m", "cell": {"a": 2.986}, "sites": [["Ti", "1a", 0, 0, 0], ["Co", "1b", 0.5, 0.5, 0.5]]}}, "values": {"volume_Å3_per_atom": 14.18, "density_g_per_cm3": 6.25, "formation_energy_eV_per_atom": -0.344, "band_gap_eV": 0.0, "magnetic_order": "ferromagnetic", "net_spin_moment_μB_per_formula_unit": 0.91, "largest_atomic_spin_moment_μB": 1.68}, "notes_on_the_results": {"notes": ["Relaxed TiCo: space group Pm-3m, 2 atoms in the primitive cell, 14.18 Å³ per atom, 6.25 g/cm³", "Neighbours: Ti has 8 Co at 2.64 Å and 6 Ti at 3.05 Å. Co has 8 Ti at 2.64 Å and 6 Co at 3.05 Å.", "Formation energy: −0.344 eV per atom, from ω-Ti (space group P6/mmm, ferrimagnetic in LAK, unlike the real metal; LAK puts this form 16 meV per atom lower than hcp Ti) and ferromagnetic fcc Co (space group Fm-3m; LAK puts this form 66 meV per atom lower than hcp Co).", "Magnetism: ferromagnetic, with a net moment of 0.91 μB per formula unit (μ₀M = 0.373 T). The moments within atomic spheres, whose radii are about 0.4 of each atom's shortest bond and so grow with it, are Ti −0.43, Co 1.68 μB. The opposed moments on Ti are too small to count in the order's name, and over 0.5 μB they would make it ferrimagnetic.", "This is the lowest state found from eight collinear starts. On the structure relaxed from parallel spins, rougher runs with fewer k-points give the states these energies in meV per Co, by the share of Co–Co pairs that are opposed: parallel, 0; 1/6 at 3.05 Å, +44; 1/3 at 3.05 Å, +107; half at 3.05 Å, +145; all at 3.05 Å, +215. With each relaxed and with the full k-points, the best other state of short period lies 102 meV per Co higher. An order that turns over less often, as with two layers up and two down, or unevenly, as with one spin in four, lies closer to parallel spins, at +42 meV per Co with the full k-points, but isn't counted as the best other state. The list leaves out further states, from +159 up.", "Band gap (LAK): none, so it is a metal. The density of states at the Fermi level, averaged over about 0.1 eV, is 0.47 per eV per atom. Its spin polarisation is 68%, in favour of the majority spin."]}, "run_times": {"this_calculation": ["VASP, LAK single point, 11 runs (light settings): from 41 s (2 atoms, 256 k-points, spin-polarised) to 31 min (8 atoms, 512 k-points, spin-polarised) on 4 vCPUs (AMD EPYC), summing to 75 min.", "VASP, LAK single point (8 atoms, 392 k-points, spin-polarised): 32 min on 16 vCPUs (AMD EPYC).", "The learned potential PET-OMat, finite-difference Hessian to precondition DFT's relaxation, 5 runs: from 7 s (2 atoms) to 10 s (8 atoms) on 4 vCPUs (AMD EPYC), summing to 40 s.", "VASP, LAK relaxation (2 atoms, 2,048 k-points, spin-polarised, 4 steps): 4.1 min on 4 vCPUs (AMD EPYC).", "VASP, LAK relaxation, 4 runs (spin-polarised): from 3.0 min (2 atoms, 4,000 k-points, 3 steps) to 29 min (8 atoms, 196 k-points, 4 steps) on 16 vCPUs, summing to 53 min.", "VASP, LAK single point with band energies (2 atoms, 4,000 k-points, bands at 140 k-points, spin-polarised): 2.7 min on 4 vCPUs (AMD EPYC).", "Together these used 28 vCPU-hours."]}}